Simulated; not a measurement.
{"formula": "La2InGa2", "space_group": "P4/mbm", "property": "optical response and colour of a metal", "method": {"name": "r²SCAN", "program": "dft", "known_error": "In our tests on 21 metals, its reflectance near 633 nm missed the measured one by 4 percentage points in the median, but by 19 to 28 in copper, TiN and AuAl₂, and in an earlier test by 38 in VN."}, "notes": ["The spectrum is that of independent particles, without local fields or spin–orbit coupling. The free electrons' damping isn't calculated, but taken as 0.1 eV. The transitions between bands are smeared by 0.1 eV, and their lifetimes, which would smooth peaks and dips, are left out.", "A reflectance is a flat surface's at normal incidence, and the colour is that of its mirror reflection in daylight. They and ε are means over polarisations. The film is free-standing and has that mean ε, and the sunlight is AM1.5G. The sphere is far smaller than the wavelength, and a value for a range is a mean over photon energy.", "r²SCAN misplaces the f levels of La, so the transitions from or to them are unreliable.", "The lowest plasmon is taken as the first energy at which ε₁ rises through zero with an ε₂ under 2, or under 5 if that zero is sharp. The strongest peak of energy loss can lie far higher. Over 8 eV ε₁ often grazes zero, so the plasmon can be many eV wide, and another zero could have counted. Its energy hasn't been tested against measurement."], "caution": "The crystal's structure or ground state is in some doubt; see the notes after the results.", "values": {"unscreened_plasma_energy_of_free_electrons_eV": 2.71, "polarisation_of_plasmon_and_onset": "none, as they are those of the mean ε", "lowest_plasmon_eV": 12.38, "interband_onset_eV": null, "reflectance_percent": {"450 nm": 56, "550 nm": 58, "633 nm": 58, "650 nm": 58}, "permittivity_at_633_nm": {"ε1": -1.1, "ε2": 27}, "interband_ε2": {"0.5 eV": 33, "0.75 eV": 39, "1 eV": 39, "1.25 eV": 36, "1.5 eV": 30, "2 eV": 27, "3 eV": 12, "5 eV": 7.1}, "plasmonic_quality_−ε1/ε2_at_633_nm": 0.04, "colour_CIELAB": {"L*": 81, "a*": 1, "b*": 1, "C*": 2}, "sunlight_absorbed_by_an_opaque_piece_percent": 42, "daylight_through_a_10_nm_film_percent": 20, "width_of_hyperbolic_range_eV": 0.0, "absorption_of_a_small_sphere_in_water_um2_per_um3": {"400 to 700 nm": 15, "700 to 1350 nm": 4.4}, "mean_interband_ε2_from_800_to_2500_nm": 36}, "structure": {"cell": {"a": 7.507, "c": 4.706}, "sites": [["La", "4g", 0.1747, 0.6747, 0], ["In", "2b", 0, 0, 0.5], ["Ga", "4h", 0.3778, 0.8778, 0.5]], "relaxed_in": "r²SCAN", "starting_structure": "a calculated one from the Alexandria database"}, "ground_state": {"method": "r²SCAN", "program": "dft", "energy_above_hull_meV_per_atom": 42, "magnetic_order": "none"}, "notes_on_the_results": {"notes": ["The mean ε₁ first rises through zero at 0.43 eV, but with an ε₂ of 44 that is too damped to count as a plasmon. The lowest zero that is sharp, or has little loss, is the plasmon at 12.38 eV.", "The mean ε₂ of the transitions between bands is already over 1 at 0.3 eV, the lowest energy that is looked at, so no onset is given. A clear window, in which it stays under 1 just above the plasmon, is looked for only where the plasmon lies under 5 eV.", "At 633 nm, by axis, ε is −1.5 + 32i across c and −0.25 + 17i along c. Depending on the polarisation, it reflects 62% across c and 52% along c, a contrast of 10 points.", "The absorption of a small sphere of it in water has no strong, clear peak between 0.5 and 5 eV, but rises to 84 μm² per μm³ by 5 eV. The sphere's plasmon needs ε₁ near −3.5 and a small ε₂.", "From 3.44 eV to 5.02 eV, ε₁ is negative for one polarisation and positive for another, and that is the widest of several such stretches. But to count as hyperbolic it has to be larger in size than ε₂ in both, and no such range is 0.05 eV wide. Within that stretch it comes nearest at 3.92 eV, where ε is −3.2 + 9.2i across c and 2.3 + 9.0i along c.", "The remaining notes are on the crystal's structure and ground state.", "Another structure of this formula, one from Alexandria in space group Cmmm, lies 18 meV per atom below the crystal."]}, "run_times": {"this_property": ["r²SCAN single point with independent-particle optics (10 atoms, 216 k-points, 183 bands, k·p interpolation between the k-points): 94 s on 4 vCPUs (AMD EPYC)."]}}